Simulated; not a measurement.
{"series": "A free film of a compound in the phase monoclinic (P2₁/c) with (010) faces, 6 layers of cations thick, at its crystal's own lattice, with 1 × (O replaced by 2 Cl) on each face of the cell", "what_changes": "the compound", "about": "These values are gathered from the members' own records, and the series may have further members that aren't given here. A pair of members is compared in the methods that have both. The methods disagree on it if two put it in opposite orders, each by more than any stated margin, and it's otherwise too close to tell if one is within that margin. Signs are counted likewise. A percentage is null where the mean size is within the margin. Agreement between methods doesn't show that they're right.", "quantities": [{"quantity": "the mean surface energy of its two faces, against free HCl and H2O at 0 K, in J/m²", "methods_and_checks": ["Single points, in VASP unless another code is named, on r²SCAN+rVV10 structures that the learned potential PET-MAD searched, at 0 K with static nuclei. One-shot HSE06 is HSE06's energy and levels on r²SCAN+rVV10's orbitals, without self-consistency. It hasn't been checked against measurements. A search with twice the effort, from another seed, found a lower form, by over 0.02 J/m², in 3 of 34 films with an ending or moved ions that keep their phase. The largest gain was 0.09 J/m², or 8% of their mean surface energy. The records give the forms so found, but a film with no such start may have missed as much."], "members": [{"member": "HfO2", "note": "It lies on another cut of the crystal than the one that breaks the fewest bonds, on which it ended higher or left its phase. Its cut leaves part of a rumpled layer on each face, so each of its layers here joins parts of two. Like films may lie on either cut, and a difference between them can be mainly due to that. The bare film that its change counts from lies on another cut of the crystal, so that change includes rearranging the film from one cut to the other.", "r²SCAN+rVV10": 0.86, "r²SCAN": 0.725, "PBEsol": 0.664, "LDA": 0.774, "one-shot HSE06": 0.592, "HSE06": 0.586}, {"member": "ZrO2", "note": "It lies on another cut of the crystal than the one that breaks the fewest bonds, on which it ended higher or left its phase. Its cut leaves part of a rumpled layer on each face, so each of its layers here joins parts of two. Like films may lie on either cut, and a difference between them can be mainly due to that. The bare film that its change counts from lies on another cut of the crystal, so that change includes rearranging the film from one cut to the other.", "r²SCAN+rVV10": 0.712, "r²SCAN": 0.59, "PBEsol": 0.557, "LDA": 0.673, "one-shot HSE06": 0.491, "HSE06": 0.491}, {"member": "Hf0.5Zr0.5O2", "note": "It lies on another cut of the crystal than the one that breaks the fewest bonds, on which it ended higher or left its phase. Its cut leaves part of a rumpled layer on each face, so each of its layers here joins parts of two. Like films may lie on either cut, and a difference between them can be mainly due to that. The bare film that its change counts from lies on another cut of the crystal, so that change includes rearranging the film from one cut to the other.", "r²SCAN+rVV10": 0.784, "r²SCAN": 0.655, "PBEsol": 0.609, "LDA": 0.722, "one-shot HSE06": 0.541, "HSE06": 0.537}], "agreement": {"margin": 0.02, "all methods": {"on_each_member's_sign": {"agree": 3, "disagree": 0}, "on_each_pair's_order": {"agree": 3, "disagree": 0}}, "r²SCAN against r²SCAN+rVV10": {"on_each_member's_sign": {"agree": 3, "disagree": 0}, "on_each_pair's_order": {"agree": 3, "disagree": 0}, "mean_difference": -0.129, "mean_absolute_difference_as_percent_of_the_mean_size": 16.4, "mean_absolute_difference_in_changes_between_members_as_percent_of_their_mean_size": 8.8}, "PBEsol against r²SCAN+rVV10": {"on_each_member's_sign": {"agree": 3, "disagree": 0}, "on_each_pair's_order": {"agree": 3, "disagree": 0}, "mean_difference": -0.175, "mean_absolute_difference_as_percent_of_the_mean_size": 22.3, "mean_absolute_difference_in_changes_between_members_as_percent_of_their_mean_size": 27.7}, "LDA against r²SCAN+rVV10": {"on_each_member's_sign": {"agree": 3, "disagree": 0}, "on_each_pair's_order": {"agree": 3, "disagree": 0}, "mean_difference": -0.0623, "mean_absolute_difference_as_percent_of_the_mean_size": 7.9, "mean_absolute_difference_in_changes_between_members_as_percent_of_their_mean_size": 31.8}, "one-shot HSE06 against r²SCAN+rVV10": {"on_each_member's_sign": {"agree": 3, "disagree": 0}, "on_each_pair's_order": {"agree": 3, "disagree": 0}, "mean_difference": -0.244, "mean_absolute_difference_as_percent_of_the_mean_size": 31.1, "mean_absolute_difference_in_changes_between_members_as_percent_of_their_mean_size": 31.8}, "HSE06 against r²SCAN+rVV10": {"on_each_member's_sign": {"agree": 3, "disagree": 0}, "on_each_pair's_order": {"agree": 3, "disagree": 0}, "mean_difference": -0.247, "mean_absolute_difference_as_percent_of_the_mean_size": 31.5, "mean_absolute_difference_in_changes_between_members_as_percent_of_their_mean_size": 35.8}}}, {"quantity": "the film's energy over the compound's usual crystal, against free HCl and H2O at 0 K, in meV per cation", "methods_and_checks": ["Single points, in VASP unless another code is named, on r²SCAN+rVV10 structures that the learned potential PET-MAD searched, at 0 K with static nuclei. One-shot HSE06 is HSE06's energy and levels on r²SCAN+rVV10's orbitals, without self-consistency. It hasn't been checked against measurements. A search with twice the effort, from another seed, found a lower form, by over 0.02 J/m², in 3 of 34 films with an ending or moved ions that keep their phase. The largest gain was 0.09 J/m², or 8% of their mean surface energy. The records give the forms so found, but a film with no such start may have missed as much."], "members": [{"member": "HfO2", "note": "It lies on another cut of the crystal than the one that breaks the fewest bonds, on which it ended higher or left its phase. Its cut leaves part of a rumpled layer on each face, so each of its layers here joins parts of two. Like films may lie on either cut, and a difference between them can be mainly due to that. The bare film that its change counts from lies on another cut of the crystal, so that change includes rearranging the film from one cut to the other.", "r²SCAN+rVV10": 235.7, "r²SCAN": 198.6, "PBEsol": 182.1, "LDA": 212.1, "one-shot HSE06": 162.2, "HSE06": 160.6}, {"member": "ZrO2", "note": "It lies on another cut of the crystal than the one that breaks the fewest bonds, on which it ended higher or left its phase. Its cut leaves part of a rumpled layer on each face, so each of its layers here joins parts of two. Like films may lie on either cut, and a difference between them can be mainly due to that. The bare film that its change counts from lies on another cut of the crystal, so that change includes rearranging the film from one cut to the other.", "r²SCAN+rVV10": 198.6, "r²SCAN": 164.4, "PBEsol": 155.1, "LDA": 187.5, "one-shot HSE06": 137.0, "HSE06": 136.8}, {"member": "Hf0.5Zr0.5O2", "note": "It lies on another cut of the crystal than the one that breaks the fewest bonds, on which it ended higher or left its phase. Its cut leaves part of a rumpled layer on each face, so each of its layers here joins parts of two. Like films may lie on either cut, and a difference between them can be mainly due to that. The bare film that its change counts from lies on another cut of the crystal, so that change includes rearranging the film from one cut to the other.", "r²SCAN+rVV10": 216.7, "r²SCAN": 181.1, "PBEsol": 168.3, "LDA": 199.5, "one-shot HSE06": 149.4, "HSE06": 148.4}], "agreement": {"margin": 3.0, "all methods": {"on_each_member's_sign": {"agree": 3, "disagree": 0}, "on_each_pair's_order": {"agree": 3, "disagree": 0}}, "r²SCAN against r²SCAN+rVV10": {"on_each_member's_sign": {"agree": 3, "disagree": 0}, "on_each_pair's_order": {"agree": 3, "disagree": 0}, "mean_difference": -35.6, "mean_absolute_difference_as_percent_of_the_mean_size": 16.4, "mean_absolute_difference_in_changes_between_members_as_percent_of_their_mean_size": 7.8}, "PBEsol against r²SCAN+rVV10": {"on_each_member's_sign": {"agree": 3, "disagree": 0}, "on_each_pair's_order": {"agree": 3, "disagree": 0}, "mean_difference": -48.5, "mean_absolute_difference_as_percent_of_the_mean_size": 22.4, "mean_absolute_difference_in_changes_between_members_as_percent_of_their_mean_size": 27.2}, "LDA against r²SCAN+rVV10": {"on_each_member's_sign": {"agree": 3, "disagree": 0}, "on_each_pair's_order": {"agree": 3, "disagree": 0}, "mean_difference": -17.3, "mean_absolute_difference_as_percent_of_the_mean_size": 8.0, "mean_absolute_difference_in_changes_between_members_as_percent_of_their_mean_size": 33.7}, "one-shot HSE06 against r²SCAN+rVV10": {"on_each_member's_sign": {"agree": 3, "disagree": 0}, "on_each_pair's_order": {"agree": 3, "disagree": 0}, "mean_difference": -67.5, "mean_absolute_difference_as_percent_of_the_mean_size": 31.1, "mean_absolute_difference_in_changes_between_members_as_percent_of_their_mean_size": 32.1}, "HSE06 against r²SCAN+rVV10": {"on_each_member's_sign": {"agree": 3, "disagree": 0}, "on_each_pair's_order": {"agree": 3, "disagree": 0}, "mean_difference": -68.4, "mean_absolute_difference_as_percent_of_the_mean_size": 31.5, "mean_absolute_difference_in_changes_between_members_as_percent_of_their_mean_size": 35.8}}}, {"quantity": "the film's gap, in eV", "methods_and_checks": ["Single points, in VASP unless another code is named, on r²SCAN+rVV10 structures that the learned potential PET-MAD searched, at 0 K with static nuclei. One-shot HSE06 is HSE06's energy and levels on r²SCAN+rVV10's orbitals, without self-consistency. The crystals' ionisation energies in HSE06, one-shot or self-consistent, against 9 from photoemission on oxides and GaN: 7% off on average (our mark is 10%), and 3 are too large in size; the changes between them are 71% off (mark 50%), and 24 of 27 go the right way. This missed our marks. A search with twice the effort, from another seed, found a lower form, by over 0.02 J/m², in 3 of 34 films with an ending or moved ions that keep their phase. The largest gain was 0.09 J/m², or 8% of their mean surface energy. The records give the forms so found, but a film with no such start may have missed as much. One-shot gaps are wider than self-consistent ones by 10% in TiO2, 32% in CeO2, and within 5% of them in our other compounds that had both."], "members": [{"member": "HfO2", "note": "It lies on another cut of the crystal than the one that breaks the fewest bonds, on which it ended higher or left its phase. Its cut leaves part of a rumpled layer on each face, so each of its layers here joins parts of two. Like films may lie on either cut, and a difference between them can be mainly due to that. The bare film that its change counts from lies on another cut of the crystal, so that change includes rearranging the film from one cut to the other.", "r²SCAN+rVV10": 4.67, "one-shot HSE06": 5.86, "HSE06": 5.75}, {"member": "ZrO2", "note": "It lies on another cut of the crystal than the one that breaks the fewest bonds, on which it ended higher or left its phase. Its cut leaves part of a rumpled layer on each face, so each of its layers here joins parts of two. Like films may lie on either cut, and a difference between them can be mainly due to that. The bare film that its change counts from lies on another cut of the crystal, so that change includes rearranging the film from one cut to the other.", "r²SCAN+rVV10": 4.25, "one-shot HSE06": 5.38, "HSE06": 5.27}, {"member": "Hf0.5Zr0.5O2", "note": "It lies on another cut of the crystal than the one that breaks the fewest bonds, on which it ended higher or left its phase. Its cut leaves part of a rumpled layer on each face, so each of its layers here joins parts of two. Like films may lie on either cut, and a difference between them can be mainly due to that. The bare film that its change counts from lies on another cut of the crystal, so that change includes rearranging the film from one cut to the other.", "r²SCAN+rVV10": 4.36, "one-shot HSE06": 5.51, "HSE06": 5.38}], "agreement": {"margin": 0.05, "all methods": {"on_each_member's_sign": {"agree": 3, "disagree": 0}, "on_each_pair's_order": {"agree": 3, "disagree": 0}}, "one-shot HSE06 against r²SCAN+rVV10": {"on_each_member's_sign": {"agree": 3, "disagree": 0}, "on_each_pair's_order": {"agree": 3, "disagree": 0}, "mean_difference": 1.16, "mean_absolute_difference_as_percent_of_the_mean_size": 26.1, "mean_absolute_difference_in_changes_between_members_as_percent_of_their_mean_size": 14.3}, "HSE06 against r²SCAN+rVV10": {"on_each_member's_sign": {"agree": 3, "disagree": 0}, "on_each_pair's_order": {"agree": 3, "disagree": 0}, "mean_difference": 1.04, "mean_absolute_difference_as_percent_of_the_mean_size": 23.5, "mean_absolute_difference_in_changes_between_members_as_percent_of_their_mean_size": 14.3}}}, {"quantity": "the crystal's ionisation energy through the film's faces, as their mean, in eV", "methods_and_checks": ["Single points, in VASP unless another code is named, on r²SCAN+rVV10 structures that the learned potential PET-MAD searched, at 0 K with static nuclei. One-shot HSE06 is HSE06's energy and levels on r²SCAN+rVV10's orbitals, without self-consistency. The crystals' ionisation energies in HSE06, one-shot or self-consistent, against 9 from photoemission on oxides and GaN: 7% off on average (our mark is 10%), and 3 are too large in size; the changes between them are 71% off (mark 50%), and 24 of 27 go the right way. This missed our marks. A search with twice the effort, from another seed, found a lower form, by over 0.02 J/m², in 3 of 34 films with an ending or moved ions that keep their phase. The largest gain was 0.09 J/m², or 8% of their mean surface energy. The records give the forms so found, but a film with no such start may have missed as much. One-shot gaps are wider than self-consistent ones by 10% in TiO2, 32% in CeO2, and within 5% of them in our other compounds that had both."], "members": [{"member": "HfO2", "note": "It lies on another cut of the crystal than the one that breaks the fewest bonds, on which it ended higher or left its phase. Its cut leaves part of a rumpled layer on each face, so each of its layers here joins parts of two. Like films may lie on either cut, and a difference between them can be mainly due to that. The bare film that its change counts from lies on another cut of the crystal, so that change includes rearranging the film from one cut to the other.", "r²SCAN+rVV10": 8.77, "one-shot HSE06": 9.51, "HSE06": 9.51}, {"member": "ZrO2", "note": "It lies on another cut of the crystal than the one that breaks the fewest bonds, on which it ended higher or left its phase. Its cut leaves part of a rumpled layer on each face, so each of its layers here joins parts of two. Like films may lie on either cut, and a difference between them can be mainly due to that. The bare film that its change counts from lies on another cut of the crystal, so that change includes rearranging the film from one cut to the other.", "r²SCAN+rVV10": 8.84, "one-shot HSE06": 9.57, "HSE06": 9.57}, {"member": "Hf0.5Zr0.5O2", "note": "It lies on another cut of the crystal than the one that breaks the fewest bonds, on which it ended higher or left its phase. Its cut leaves part of a rumpled layer on each face, so each of its layers here joins parts of two. Like films may lie on either cut, and a difference between them can be mainly due to that. The bare film that its change counts from lies on another cut of the crystal, so that change includes rearranging the film from one cut to the other.", "r²SCAN+rVV10": 8.8, "one-shot HSE06": 9.53, "HSE06": 9.53}], "agreement": {"margin": 0.05, "all methods": {"on_each_member's_sign": {"agree": 3, "disagree": 0}, "on_each_pair's_order": {"agree": 1, "disagree": 0, "too_close_to_tell": 2}}, "one-shot HSE06 against r²SCAN+rVV10": {"on_each_member's_sign": {"agree": 3, "disagree": 0}, "on_each_pair's_order": {"agree": 1, "disagree": 0, "too_close_to_tell": 2}, "mean_difference": 0.733, "mean_absolute_difference_as_percent_of_the_mean_size": 8.3, "mean_absolute_difference_in_changes_between_members_as_percent_of_their_mean_size": null}, "HSE06 against r²SCAN+rVV10": {"on_each_member's_sign": {"agree": 3, "disagree": 0}, "on_each_pair's_order": {"agree": 1, "disagree": 0, "too_close_to_tell": 2}, "mean_difference": 0.733, "mean_absolute_difference_as_percent_of_the_mean_size": 8.3, "mean_absolute_difference_in_changes_between_members_as_percent_of_their_mean_size": null}}}, {"quantity": "the energy of the change from the bare film, against free HCl and H2O at 0 K, in eV for each (O replaced by 2 Cl)", "methods_and_checks": ["Single points, in VASP unless another code is named, on r²SCAN+rVV10 structures that the learned potential PET-MAD searched, at 0 K with static nuclei. One-shot HSE06 is HSE06's energy and levels on r²SCAN+rVV10's orbitals, without self-consistency. It hasn't been checked against measurements. A search with twice the effort, from another seed, found a lower form, by over 0.02 J/m², in 3 of 34 films with an ending or moved ions that keep their phase. The largest gain was 0.09 J/m², or 8% of their mean surface energy. The records give the forms so found, but a film with no such start may have missed as much."], "members": [{"member": "HfO2", "note": "It lies on another cut of the crystal than the one that breaks the fewest bonds, on which it ended higher or left its phase. Its cut leaves part of a rumpled layer on each face, so each of its layers here joins parts of two. Like films may lie on either cut, and a difference between them can be mainly due to that. The bare film that its change counts from lies on another cut of the crystal, so that change includes rearranging the film from one cut to the other.", "r²SCAN+rVV10": -1.539, "r²SCAN": -1.38, "PBEsol": -1.338, "LDA": -1.577, "one-shot HSE06": -1.382, "HSE06": -1.39}, {"member": "ZrO2", "note": "It lies on another cut of the crystal than the one that breaks the fewest bonds, on which it ended higher or left its phase. Its cut leaves part of a rumpled layer on each face, so each of its layers here joins parts of two. Like films may lie on either cut, and a difference between them can be mainly due to that. The bare film that its change counts from lies on another cut of the crystal, so that change includes rearranging the film from one cut to the other.", "r²SCAN+rVV10": -1.488, "r²SCAN": -1.335, "PBEsol": -1.295, "LDA": -1.518, "one-shot HSE06": -1.344, "HSE06": -1.347}, {"member": "Hf0.5Zr0.5O2", "note": "It lies on another cut of the crystal than the one that breaks the fewest bonds, on which it ended higher or left its phase. Its cut leaves part of a rumpled layer on each face, so each of its layers here joins parts of two. Like films may lie on either cut, and a difference between them can be mainly due to that. The bare film that its change counts from lies on another cut of the crystal, so that change includes rearranging the film from one cut to the other.", "r²SCAN+rVV10": -1.498, "r²SCAN": -1.342, "PBEsol": -1.305, "LDA": -1.534, "one-shot HSE06": -1.351, "HSE06": -1.356}], "agreement": {"margin": 0.03, "all methods": {"on_each_member's_sign": {"agree": 3, "disagree": 0}, "on_each_pair's_order": {"agree": 2, "disagree": 0, "too_close_to_tell": 1}}, "r²SCAN against r²SCAN+rVV10": {"on_each_member's_sign": {"agree": 3, "disagree": 0}, "on_each_pair's_order": {"agree": 2, "disagree": 0, "too_close_to_tell": 1}, "mean_difference": 0.156, "mean_absolute_difference_as_percent_of_the_mean_size": 10.3, "mean_absolute_difference_in_changes_between_members_as_percent_of_their_mean_size": 11.8}, "PBEsol against r²SCAN+rVV10": {"on_each_member's_sign": {"agree": 3, "disagree": 0}, "on_each_pair's_order": {"agree": 2, "disagree": 0, "too_close_to_tell": 1}, "mean_difference": 0.196, "mean_absolute_difference_as_percent_of_the_mean_size": 13.0, "mean_absolute_difference_in_changes_between_members_as_percent_of_their_mean_size": 15.7}, "LDA against r²SCAN+rVV10": {"on_each_member's_sign": {"agree": 3, "disagree": 0}, "on_each_pair's_order": {"agree": 2, "disagree": 0, "too_close_to_tell": 1}, "mean_difference": -0.0347, "mean_absolute_difference_as_percent_of_the_mean_size": 2.3, "mean_absolute_difference_in_changes_between_members_as_percent_of_their_mean_size": 15.7}, "one-shot HSE06 against r²SCAN+rVV10": {"on_each_member's_sign": {"agree": 3, "disagree": 0}, "on_each_pair's_order": {"agree": 2, "disagree": 0, "too_close_to_tell": 1}, "mean_difference": 0.149, "mean_absolute_difference_as_percent_of_the_mean_size": 9.9, "mean_absolute_difference_in_changes_between_members_as_percent_of_their_mean_size": 25.5}, "HSE06 against r²SCAN+rVV10": {"on_each_member's_sign": {"agree": 3, "disagree": 0}, "on_each_pair's_order": {"agree": 2, "disagree": 0, "too_close_to_tell": 1}, "mean_difference": 0.144, "mean_absolute_difference_as_percent_of_the_mean_size": 9.5, "mean_absolute_difference_in_changes_between_members_as_percent_of_their_mean_size": 15.7}}}, {"quantity": "the mean surface stress, in N/m", "methods_and_checks": ["Single points, in VASP unless another code is named, on r²SCAN+rVV10 structures that the learned potential PET-MAD searched, at 0 K with static nuclei. One-shot HSE06 is HSE06's energy and levels on r²SCAN+rVV10's orbitals, without self-consistency. It hasn't been checked against measurements. A search with twice the effort, from another seed, found a lower form, by over 0.02 J/m², in 3 of 34 films with an ending or moved ions that keep their phase. The largest gain was 0.09 J/m², or 8% of their mean surface energy. The records give the forms so found, but a film with no such start may have missed as much."], "members": [{"member": "HfO2", "note": "It lies on another cut of the crystal than the one that breaks the fewest bonds, on which it ended higher or left its phase. Its cut leaves part of a rumpled layer on each face, so each of its layers here joins parts of two. Like films may lie on either cut, and a difference between them can be mainly due to that. The bare film that its change counts from lies on another cut of the crystal, so that change includes rearranging the film from one cut to the other.", "r²SCAN+rVV10": -0.82}, {"member": "ZrO2", "note": "It lies on another cut of the crystal than the one that breaks the fewest bonds, on which it ended higher or left its phase. Its cut leaves part of a rumpled layer on each face, so each of its layers here joins parts of two. Like films may lie on either cut, and a difference between them can be mainly due to that. The bare film that its change counts from lies on another cut of the crystal, so that change includes rearranging the film from one cut to the other.", "r²SCAN+rVV10": -0.52}, {"member": "Hf0.5Zr0.5O2", "note": "It lies on another cut of the crystal than the one that breaks the fewest bonds, on which it ended higher or left its phase. Its cut leaves part of a rumpled layer on each face, so each of its layers here joins parts of two. Like films may lie on either cut, and a difference between them can be mainly due to that. The bare film that its change counts from lies on another cut of the crystal, so that change includes rearranging the film from one cut to the other.", "r²SCAN+rVV10": -0.67}]}]}